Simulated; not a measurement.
{"formula": "AgCrO4", "space_group": "P2_1/c", "property": "electric field gradients and quadrupole couplings", "method": {"name": "r²SCAN+rVV10", "program": "dft", "known_error": "In our tests on 74 crystals, none a known magnet or with a U, 83 quadrupole couplings lay typically 10% from the measured ones, but small ones can be far off, and in four salts with nearly degenerate d orbitals Fe's Mössbauer splittings were mostly 1.6 to 3 times too large."}, "notes": ["The gradients are for atoms at rest. Vzz is the tensor's principal value of largest size. A coupling is the size of eQVzz/h, for the isotope's tabulated quadrupole moment Q (Stone, IAEA, INDC(NDS)-0833, 2021). A site's number counts its element's sites in the structure's order.", "The gradients are those of the magnetic state, whose order, uneven filling of the orbitals or slight distortion can give a site a gradient or an asymmetry that the structure's symmetry forbids. Where it makes a site's atoms differ, the largest is given. An NQR line leaves out the hyperfine field of that order, which would split it.", "The remaining notes are on the crystal's structure and ground state.", "Without a U, the gap in r²SCAN+rVV10 of a compound with moments on an open d shell can be several times too narrow.", "r²SCAN+rVV10 can choose the wrong magnetic order, or give one to a crystal that really has none."], "caution": "Some of these results are doubtful; see the notes after them.", "values": {"sites": {"Ag": {"Vzz_1e21_V_per_m2": -10.0, "asymmetry": 0.87}, "Cr": {"Vzz_1e21_V_per_m2": -2.05, "asymmetry": 0.77, "isotope": "53Cr", "quadrupole_coupling_size_MHz": 7.44, "highest_NQR_line_MHz": 4.07}, "O1": {"Vzz_1e21_V_per_m2": 5.17, "asymmetry": 0.92, "Vzz_axis": "at 30° to its shortest bond (to Cr)", "isotope": "17O", "quadrupole_coupling_size_MHz": 3.2, "highest_NQR_line_MHz": 0.857}, "O2": {"Vzz_1e21_V_per_m2": -8.24, "asymmetry": 0.53, "Vzz_axis": "at 86° to its shortest bond (to Cr)", "isotope": "17O", "quadrupole_coupling_size_MHz": 5.1, "highest_NQR_line_MHz": 1.46}, "O3": {"Vzz_1e21_V_per_m2": 5.77, "asymmetry": 0.11, "Vzz_axis": "at 40° to its shortest bond (to Cr)", "isotope": "17O", "quadrupole_coupling_size_MHz": 3.57, "highest_NQR_line_MHz": 1.07}, "O4": {"Vzz_1e21_V_per_m2": -4.27, "asymmetry": 0.47, "Vzz_axis": "at 80° to its shortest bond (to Cr)", "isotope": "17O", "quadrupole_coupling_size_MHz": 2.65, "highest_NQR_line_MHz": 0.763}}}, "structure": {"cell": {"a": 5.48, "b": 8.19, "c": 8.55, "beta": 124.51}, "sites": [["Ag", "4e", 0.0814, -0.0203, 0.3371], ["Cr", "4e", 0.3762, 0.1945, 0.1444], ["O", "4e", 0.2117, 0.0687, 0.9679], ["O", "4e", 0.1853, 0.1259, 0.5861], ["O", "4e", 0.3944, 0.1149, 0.3293], ["O", "4e", 0.2927, 0.7307, 0.2964]], "relaxed_in": "r²SCAN+rVV10", "starting_structure": "a calculated one from the Alexandria database"}, "ground_state": {"method": "r²SCAN+rVV10", "program": "dft", "energy_above_hull_meV_per_atom": 66, "magnetic_order": "antiferromagnetic"}, "notes_on_the_results": {"notes": ["By Löwdin's projections, O1's p orbital along the axis of Vzz holds 1.49 electrons, and the two across it 1.60 each on average; O2's p orbital along the axis of Vzz holds 1.73 electrons, and the two across it 1.55 each on average; O3's p orbital along the axis of Vzz holds 1.50 electrons, and the two across it 1.63 each on average. These counts move charge from anions to cations, so they compare only between sites with like neighbours, and to about 0.03 electron. In our tests an imbalance of under 0.2 electron followed the gradient poorly.", "Where the asymmetry is near 1, Vzz's sign and axis say little.", "The remaining notes are on the crystal's structure and ground state.", "The crystal's relaxation moved far from the starting structure.", "The crystal's strongest bonds, judged by their lengths, formed layers before its relaxation, and now form a three-dimensional network.", "Another structure of this formula, one from the Materials Project in space group Cmcm, lies 6 meV per atom below the crystal."]}, "run_times": {"this_property": ["r²SCAN+rVV10 single point with electric field gradients (24 atoms, 120 k-points, spin-polarised): 81 s on 16 vCPUs (AMD EPYC).", "r²SCAN+rVV10 single point (24 atoms, 120 k-points, spin-polarised): 91 s on 16 vCPUs (AMD EPYC).", "Together these used 46 vCPU-minutes."]}}